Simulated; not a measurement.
{"formula": "Ca2YIn", "space_group": "P4mm", "property": "magnetic ground state among collinear orders", "method": {"name": "r²SCAN", "program": "dft", "known_error": "On metals with no moment on V to Ni or in an f shell in our tests, it told rightly whether a magnet has a net moment or is an antiferromagnet in 4 of 7, gave moments to 7 of 18 that have no magnetic order, and made weak magnets' moments several times too large. Its competing phases and elements may have used any of our builds. Put on one zero, their energies agreed within 0.13 meV per atom in nine of ten, but about one magnetic run in fifty ended in another state."}, "notes": ["The moments are spins alone, and a site's is that within a sphere whose radius is about 0.4 of its atom's shortest bond.", "The polarisation is averaged over about 0.1 eV."], "caution": "Some of these results are doubtful; see the notes after them.", "values": {"magnetic_order": "ferromagnetic", "kind_of_order_is_decided_in_this_method": false, "net_moment_μB_per_formula_unit": 0.18, "magnetisation_T": 0.016, "site_moments_μB": {"Y": 0.09}, "spin_polarisation_at_fermi_level_percent": 4, "list_of_orders_from_another_structure_or_filling": [{"order": "spins opposed in half of the Y–Y pairs at 3.71 Å and all at 9.85 Å", "energy_meV_per_magnetic_atom": -6.8}, {"order": "spins opposed in half of the Y–Y pairs at 3.71 Å and none at 9.85 Å", "energy_meV_per_magnetic_atom": -3.8}, {"order": "spins opposed in none of the Y–Y pairs at 3.71 Å and all at 9.85 Å", "energy_meV_per_magnetic_atom": -1.9}, {"order": "spins opposed in half of the Y–Y pairs at 3.71 Å and half at 9.85 Å", "energy_meV_per_magnetic_atom": -1.2}, {"order": "parallel spins", "energy_meV_per_magnetic_atom": 0}]}, "structure": {"cell": {"a": 3.734, "c": 9.735}, "sites": [["Ca", "1a", 0, 0, 0], ["Ca", "1b", 0.5, 0.5, 0.3143], ["Y", "1a", 0, 0, 0.5996], ["In", "1b", 0.5, 0.5, 0.7916]], "relaxed_in": "r²SCAN", "starting_structure": "a calculated one from the Alexandria database"}, "ground_state": {"method": "r²SCAN", "program": "dft", "energy_above_hull_meV_per_atom": 105}, "notes_on_the_results": {"notes": ["By their coarse meshes of k-points, the list's energies can be several meV off.", "The runs in the list of orders had another structure, spin state or filling of the orbitals than the ground state, so their energies don't measure the coupling of its spins.", "The magnetic order is undecided, since an order that lay near or below parallel spins in rougher runs has no final run on this structure. The values are for the lowest that has one. DFT often gives a metal weak moments that the real one lacks, so this one's may not be real.", "This is the lowest state found from nine collinear starts. The list's distances and energies, per Y, are from rougher runs with fewer k-points, on the structure to which parallel spins first relaxed. With the two compared states relaxed and with the full k-points, the best other state lies 26 meV per Y higher. The list leaves out the state without moments, which lies at +14.0.", "Parallel spins gain 32 meV per Y in another structure, to which an opposed order led.", "Another order, which lay 3.8 meV per Y below parallel spins in the rougher runs, has no final run on this state's structure. So their lead may be smaller."]}}